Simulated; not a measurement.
{"formula": "CaLa2As2", "space_group": "P4/mbm", "property": "relaxed structure and formation energy", "method": {"name": "r²SCAN+rVV10", "program": "dft"}, "notes": ["A learned potential took the relaxation's first steps, and DFT finished it. No distortion of lower symmetry was looked for, except any that an order of spins or orbitals brings, so the crystal may be unstable against one.", "The hull is built from a list of measured and predicted phases of these elements, in the same method. Most of those were relaxed by a learned potential and then loosely by DFT, which in a few left the potential's cell as it was.", "The states at the Fermi level are averaged over about 0.1 eV.", "The formation energy is relative to fcc Ca, double hcp La and grey As.", "Our list of phases has no other structure of this formula, so none was compared."], "structure": {"cell": {"a": 8.106, "c": 4.197}, "sites": [["Ca", "2a", 0, 0, 0], ["La", "4h", 0.1514, 0.6514, 0.5], ["As", "4g", 0.3437, 0.8437, 0]], "relaxed_in": "r²SCAN+rVV10", "before_relaxation": {"source": "a calculated one from the Alexandria database", "space_group": "P4/mbm", "cell": {"a": 8.156, "c": 4.201}, "sites": [["Ca", "2a", 0, 0, 0], ["La", "4h", 0.1519, 0.6519, 0.5], ["As", "4g", 0.345, 0.845, 0]]}}, "values": {"formation_energy_eV_per_atom": -1.457, "energy_above_hull_meV_per_atom": 11, "cohesive_energy_eV_per_atom": 4.82, "band_gap_eV": 0.0, "states_at_fermi_level_per_eV_per_atom": 0.31, "unenhanced_sommerfeld_coefficient_mJ_per_K2_per_mol_of_atoms": 0.72, "density_g_per_cm3": 5.63, "volume_Å3_per_atom": 27.58, "magnetic_order": "none", "dimensions_of_bonding": 3, "is_polar": false, "nearest_neighbours_Å": {"La–As": 3.04, "Ca–As": 3.06}, "neighbours": {"Ca": "4 As at 3.06 Å and 8 La at 3.73 Å", "La": "6 As (2 at 3.04 and 4 at 3.26 Å), 1 La at 3.47 Å and 4 Ca at 3.73 Å [distorted LaAs₆ trigonal prism]", "As": "6 La (2 at 3.04 and 4 at 3.26 Å) and 2 Ca at 3.06 Å"}, "lowest_mixture_of_other_formulas": [{"formula": "LaAs", "space_group": "Fm-3m", "share_of_atoms": 0.8, "formation_energy_eV_per_atom": -1.834, "structure_is_from": "the Materials Project"}, {"formula": "Ca", "share_of_atoms": 0.2}], "energy_above_that_mixture_meV_per_atom": 11}, "notes_on_the_results": {"notes": ["Through its 4 As, Ca shares edges with 8 La, and corners with 4 Ca (Ca–As–Ca 139°) and 8 La. Through its 6 As, La shares faces with 3 La, edges with 4 Ca and 6 La, and corners with 4 Ca and 8 La (La–As–La 147°).", "The relaxed crystal is itself among the listed phases, one from Alexandria.", "No lower state came from starting with parallel spins."], "on_the_method": {"known_error": "On compounds with a large volume per atom in our tests, it missed measured formation enthalpies by 0.06 eV per atom and volumes by 1.7% on average. Its competing phases and elements may have used any of our builds. Put on one zero, their energies agreed within 0.13 meV per atom in nine of ten, but about one magnetic run in fifty ended in another state."}}, "run_times": {"relaxation_and_ground_state": ["The learned potential PET-MAD, first guess at the structure, which DFT may not use (10 atoms): 14 s on 4 vCPUs (AMD EPYC).", "r²SCAN+rVV10 single point, 5 runs (10 atoms): from 10 s (108 k-points, light settings) to 21 s (288 k-points) on 4 vCPUs (AMD EPYC), summing to 77 s.", "r²SCAN+rVV10 relaxation (10 atoms, 160 k-points, 6 steps): 12 s on 16 vCPUs (AMD EPYC).", "r²SCAN+rVV10 single point with band energies (10 atoms, 160 k-points, bands at 103 k-points): 14 s on 16 vCPUs (AMD EPYC).", "Together these used 13 vCPU-minutes."]}}